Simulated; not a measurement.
{"formula": "SrAl4S7", "space_group": "Pmn2_1", "property": "elastic stiffness", "method": {"name": "r²SCAN, from the stresses under strains of about 1% with the atoms relaxed, at 0 K", "program": "dft", "known_error": "In our tests of r²SCAN on semiconductors and insulators without moments, the bulk modulus was typically 6% from the measured one (167 crystals), and the shear modulus 4%, mostly too high (57)."}, "notes": ["The constants are the independent ones, in Voigt's notation, with x along a and y in the plane of a and b.", "The first three moduli are a polycrystal's, as Hill's means of Reuss's and Voigt's bounds, and they give the sound speeds and the Debye temperature. The hydrostatic bulk modulus is a single crystal's, in the limit of zero pressure. The minimum conductivity is Cahill's estimate of what vibrations alone would carry in the same solid fully disordered, at high temperature, and isn't the crystal's.", "An elastically stable crystal can still have unstable vibrations.", "The remaining notes are on the crystal's structure and ground state.", "The gap in r²SCAN is typically 20 to 30% too narrow, by our tests."], "structure": {"cell": {"a": 14.989, "b": 6.253, "c": 5.93}, "sites": [["Sr", "2a", 0, 0.1087, 0], ["Al", "4b", 0.1196, 0.662, 0.3215], ["Al", "4b", 0.248, 0.1774, 0.3348], ["S", "2a", 0, 0.8427, 0.4415], ["S", "4b", 0.1164, 0.3177, 0.4188], ["S", "4b", 0.1196, 0.7047, 0.9458], ["S", "4b", 0.248, 0.826, 0.4465]], "relaxed_in": "r²SCAN", "starting_structure": "a calculated one from the Alexandria database"}, "values": {"bulk_modulus_GPa": 20.7, "shear_modulus_GPa": 13.5, "young_modulus_GPa": 33.2, "poisson_ratio": 0.23, "elastically_stable": true, "elastic_constants_GPa": {"C11": 47.9, "C12": 13.9, "C13": 6.4, "C22": 62.1, "C23": 1.3, "C33": 38.5, "C44": 14.7, "C55": 7.9, "C66": 8.7}, "density_g_per_cm3": 2.51, "hydrostatic_bulk_modulus_GPa": 20.1, "bulk_modulus_bounds_GPa": [20.1, 21.3], "shear_modulus_bounds_GPa": [12.2, 14.7], "universal_anisotropy_index": 1.1, "bulk_over_shear_modulus": 1.54, "young_moduli_along_x_y_z_GPa": [43.8, 58.1, 37.6], "linear_compressibilities_along_x_y_z_per_TPa": [14.2, 12.4, 23.2], "longitudinal_sound_speed_km_per_s": 3.92, "transverse_sound_speed_km_per_s": 2.32, "mean_sound_speed_km_per_s": 2.57, "debye_temperature_K": 268, "minimum_lattice_thermal_conductivity_W_per_m_K": 0.59}, "ground_state": {"method": "r²SCAN", "program": "dft", "energy_above_hull_meV_per_atom": 42, "magnetic_order": "none"}, "run_times": {"this_property": ["r²SCAN relaxation in a fixed cell for the elastic constants, 7 runs (24 atoms, 32 k-points): from 16 s (3 steps) to 40 s (6 steps) on 16 vCPUs (AMD EPYC), summing to 3.7 min."]}}